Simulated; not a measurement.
{"formula": "MgSnN2", "space_group": "Pna2_1", "property": "surface energy and band edges", "of": {"face": "(1 0 0)", "termination": "MgSnN2, with MgSnN2 at 0.98 Å beneath it as cut"}, "method": {"name": "r²SCAN on a slab, with HSE06 for the band edges that are marked so", "program": "dft", "known_error": "In our tests on ten faces, ionisation energies were on average 0.4 eV off in HSE06 and 0.8 in r²SCAN, and up to 1.1 and 1.7 too low (MgO), and seven faces' affinities 0.3 and 0.4 eV off on average, and up to 0.9 and 1.2; the surface energy is untested."}, "notes": ["The band edges are the crystal's own, and leave out the face's states in the gap.", "The cut breaks 5.3 Mg–N (2.10 Å) and 5.3 Sn–N (2.06 Å) bonds per nm², for the two new faces together.", "The slab is bare and stoichiometric. A learned potential (PET-OMat) chose its cut and starting positions, from which r²SCAN relaxed it, with its middle held. A reconstruction may have been missed.", "The values leave out spin–orbit coupling.", "The remaining notes are on the crystal's structure and ground state.", "The gap in r²SCAN is typically 20 to 30% too narrow, by our tests."], "structure": {"cell": {"a": 5.913, "b": 6.878, "c": 5.477}, "sites": [["Mg", "4a", 0.0831, 0.1246, 0], ["Sn", "4a", 0.0834, 0.6257, 0.0029], ["N", "4a", 0.0788, 0.6221, 0.382], ["N", "4a", 0.0852, 0.1276, 0.3843]], "relaxed_in": "r²SCAN", "starting_structure": "a calculated one from the Materials Project", "slab": {"atoms": 48, "thickness_A": 17.7, "surface_cell": {"a": 5.48, "b": 6.88, "gamma": 90.0}}}, "values": {"surface_energy_J_per_m2": 1.79, "ionisation_energy_eV": 5.55, "electron_affinity_eV": 3.97, "ionisation_energy_hse06_eV": 5.94, "electron_affinity_hse06_eV": 3.67, "gap_at_face_eV": 0.5, "filled_surface_states_above_valence_top_eV": 0.74, "empty_surface_states_below_conduction_bottom_eV": 0.33, "tensile_surface_stress_averaged_over_directions_N_per_m": -1.3, "outer_atoms_move_out_from_slab_middle_A": {"N": {"least": -0.13, "greatest": -0.01}, "Sn": -0.27, "Mg": -0.16}}, "ground_state": {"method": "r²SCAN", "program": "dft", "energy_above_hull_meV_per_atom": 0, "magnetic_order": "none"}, "run_times": {"this_property": ["The learned potential PET-OMat, first guess at the structure, which DFT may not use (16 atoms): 10 s on 4 vCPUs (AMD EPYC).", "The learned potential PET-OMat, screening and relaxations of candidate slabs, 5 runs (at most 128 atoms): from 33 s (1 face) to 7.1 min (13 faces) on 16 vCPUs (AMD EPYC), summing to 12 min.", "r²SCAN relaxation in a fixed cell, 6 runs (cell with vacuum): from 12 s (32 atoms, 9 k-points, 4 steps) to 42 s (48 atoms, 20 k-points, 4 steps) on 16 vCPUs (AMD EPYC), summing to 2.1 min.", "r²SCAN single point, 10 runs: from 18 s (48 atoms, 12 k-points, cell with vacuum) to 4.3 min (80 atoms, 60 k-points, cell with vacuum) on 16 vCPUs (AMD EPYC), summing to 9.9 min.", "r²SCAN single point, 9 runs: from 11 s (16 atoms, 72 k-points) to 49 s (32 atoms, 16 k-points, cell with vacuum) on 4 vCPUs (AMD EPYC), summing to 3.8 min.", "r²SCAN single point with band energies, 3 runs (48 atoms, cell with vacuum): from 45 s (16 k-points, bands at 28 k-points) to 73 s (30 k-points, bands at 29 k-points) on 16 vCPUs (AMD EPYC), summing to 3.0 min.", "r²SCAN single point with band energies, 2 runs (16 atoms, bands at 1 k-point): 10 s (36 k-points) and 12 s (54 k-points) on 4 vCPUs (AMD EPYC).", "HSE06 single point (16 atoms, 54 k-points): 24 s on 16 vCPUs (AMD EPYC).", "HSE06 single point, 3 runs (32 atoms, 9 k-points, cell with vacuum): 3.4 to 4.7 min each on 16 vCPUs (AMD EPYC), summing to 12 min.", "Together these used 11 vCPU-hours.", "These runs were for 5 cuts of its faces together."]}}